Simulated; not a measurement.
{"formula": "YFeNiP2", "space_group": "I-4m2", "property": "relaxed structure and formation energy", "method": {"name": "r²SCAN", "program": "dft", "known_error": "On magnetic metals in our tests, it missed measured formation enthalpies by 0.08 eV per atom and volumes by 2% on average. Its competing phases and elements may have used any of our builds. Put on one zero, their energies agreed within 0.13 meV per atom in nine of ten, but about one magnetic run in fifty ended in another state."}, "notes": ["A learned potential took the relaxation's first steps, and DFT finished it. No distortion of lower symmetry was looked for, except any that an order of spins or orbitals brings, so the crystal may be unstable against one.", "The hull is built from a list of measured and predicted phases of these elements, in the same method. Most of those were relaxed by a learned potential and then loosely by DFT, which in a few left the potential's cell as it was.", "In our tests the cohesive energies of 22 transition metals missed by 0.4 eV per atom on average, and a compound carries its elements' errors in proportion.", "The states at the Fermi level are averaged over about 0.1 eV.", "Our list of phases has no other structure of this formula, so none was compared.", "r²SCAN puts the magnetic metals Cr, Fe and Co too low in energy beside many of their compounds, so one that has been made can seem unstable, most of all where that element is among its competing phases. In our tests, the formation energies of CoSb, Co₂P, Zr₂Co, HfCo₂, FeGe, FeSi and Cr₃Si lay about 0.1 to 0.2 eV per atom above measured ones, but those of Pt's alloys with Cr or Fe (CrPt₃, FePt, FePt₃ and Fe₃Pt) lay about as far below.", "r²SCAN can give a metal moments that are too large, or that the real one lacks, and can choose the wrong order."], "caution": "Some of these results are doubtful; see the notes after them.", "structure": {"cell": {"a": 3.861, "c": 9.447}, "sites": [["Y", "2a", 0, 0, 0], ["Fe", "2c", 0, 0.5, 0.25], ["Ni", "2d", 0, 0.5, 0.75], ["P", "4e", 0, 0, 0.3724]], "relaxed_in": "r²SCAN", "before_relaxation": {"source": "a calculated one from the Open Quantum Materials Database", "space_group": "I-4m2", "cell": {"a": 3.849, "c": 9.493}, "sites": [["Y", "2a", 0, 0, 0], ["Fe", "2c", 0, 0.5, 0.25], ["Ni", "2d", 0, 0.5, 0.75], ["P", "4e", 0, 0, 0.3739]]}}, "values": {"formation_energy_eV_per_atom": -0.984, "energy_above_hull_meV_per_atom": 41, "cohesive_energy_eV_per_atom": 5.03, "band_gap_eV": 0.0, "states_at_fermi_level_per_eV_per_atom": 0.34, "unenhanced_sommerfeld_coefficient_mJ_per_K2_per_mol_of_atoms": 0.79, "density_g_per_cm3": 6.26, "volume_Å3_per_atom": 14.08, "magnetic_order": "ferromagnetic", "kind_of_order_is_decided_in_this_method": false, "net_moment_μB_per_formula_unit": 1.83, "dimensions_of_bonding": 3, "is_polar": false, "nearest_neighbours_Å": {"Fe–P": 2.25, "Ni–P": 2.25, "Y–P": 2.98}, "neighbours": {"Y": "8 P at 2.98 Å, 4 Fe at 3.05 Å and 4 Ni at 3.05 Å [2 more P at 3.52 Å]", "Fe": "4 P at 2.25 Å, 4 Ni at 2.73 Å and 4 Y at 3.05 Å [FeP₄ tetrahedron, angles 105 to 118°]", "Ni": "4 P at 2.25 Å, 4 Fe at 2.73 Å and 4 Y at 3.05 Å [NiP₄ tetrahedron, angles 105 to 118°]", "P": "2 Fe at 2.25 Å, 2 Ni at 2.25 Å, 1 P at 2.41 Å and 4 Y at 2.98 Å"}, "shortest_distances_of_other_pairs_Å": {"Y–Y": 3.86, "Fe–Fe": 3.86, "Ni–Ni": 3.86}, "lowest_mixture_of_other_formulas": [{"formula": "Y6Ni20P13", "space_group": "P-6", "share_of_atoms": 0.39, "formation_energy_eV_per_atom": -0.968, "structure_is_from": "the Materials Project"}, {"formula": "YP", "space_group": "Fm-3m", "share_of_atoms": 0.28, "formation_energy_eV_per_atom": -1.872, "structure_is_from": "the Materials Project"}, {"formula": "FeP", "space_group": "Pnma", "share_of_atoms": 0.19, "formation_energy_eV_per_atom": -0.45, "structure_is_from": "the Materials Project"}, {"formula": "Fe3P", "space_group": "I-4", "share_of_atoms": 0.14, "formation_energy_eV_per_atom": -0.264, "structure_is_from": "the Materials Project"}], "energy_above_that_mixture_meV_per_atom": 41}, "notes_on_the_results": {"notes": ["Through its 8 P, Y shares faces with 4 Y, edges with 4 Y, 4 Fe and 4 Ni, and corners with 8 Fe and 8 Ni. Through its 4 P, Fe shares edges with 4 Y and 4 Ni, and corners with 8 Y and 4 Fe (Fe–P–Fe 118°). Through its 4 P, Ni shares edges with 4 Y and 4 Fe, and corners with 8 Y and 4 Ni (Ni–P–Ni 118°).", "The formation energy is relative to hcp Y (ferromagnetic in r²SCAN, unlike the real metal; the moments lower that metal by about 40 meV per Y atom), ferromagnetic bcc Fe, ferromagnetic fcc Ni and black P (measured enthalpies usually start from red P or else from white P, which lies higher).", "The magnetic order is undecided, since the lowest states are too close to rank with confidence."]}, "run_times": {"relaxation_and_ground_state": ["The learned potential PET-OMat, first guess at the structure, which DFT may not use (5 atoms): 10 s on 4 vCPUs (AMD EPYC).", "r²SCAN single point, 14 runs: from 7 s (5 atoms, 512 k-points, light settings) to 28 s (5 atoms, 1,600 k-points, spin-polarised) on 4 vCPUs (AMD EPYC), summing to 3.6 min.", "r²SCAN single point, 4 runs (spin-polarised): from 12 s (10 atoms, 256 k-points, light settings) to 24 s (20 atoms, 144 k-points, light settings) on 16 vCPUs (AMD EPYC), summing to 65 s.", "r²SCAN relaxation (5 atoms, 576 k-points, spin-polarised, 6 steps): 22 s on 4 vCPUs (AMD EPYC).", "r²SCAN relaxation (10 atoms, 784 k-points, spin-polarised, 5 steps): 18 s on 16 vCPUs (AMD EPYC).", "r²SCAN single point with band energies (5 atoms, 1,568 k-points, bands at 284 k-points, spin-polarised): 15 s on 16 vCPUs (AMD EPYC).", "Together these used 43 vCPU-minutes."]}}